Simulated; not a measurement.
{"formula": "Cs2Mg2BiSb", "space_group": "P4mm", "property": "refractive index and optical absorption", "method": {"name": "r²SCAN+rVV10 by independent particles, moved to HSE06's gap, without excitons, local fields, phonons or spin–orbit coupling", "program": "dft", "known_error": "In our tests on 54 crystals with direct gaps over 1.2 eV, it missed the refractive index measured below the gap by 3% on average, while Abbe numbers were about a quarter too high, and absorption near the edge was often only half the measured."}, "notes": ["If p, d or f levels of Bi and Sb form a band edge, spin–orbit coupling mixes them, which can brighten a weak or forbidden transition, though not one that parity forbids, and can shrink the spread between polarisations.", "The onsets share the error of HSE06's gap. In our tests on 56 compounds of Tl, Pb or Bi, HSE06 without spin–orbit coupling missed the measured gap by 0.5 eV on average, and was usually too wide.", "The remaining notes are on the crystal's structure and ground state.", "The ground state's two gaps alone don't show whether spin–orbit coupling has inverted the bands.", "Without spin–orbit coupling, the gap in r²SCAN+rVV10 of a compound of Pb, Bi or Po can be far wider than the real one, as it is in PbTe and Bi₂Te₃.", "With spin–orbit coupling a gap in r²SCAN+rVV10 is usually too narrow, unless the bands are inverted, so it needn't be nearer the real one than the gap without."], "caution": "Some of these results are doubtful; see the notes after them.", "structure": {"cell": {"a": 4.952, "c": 8.952}, "sites": [["Cs", "1a", 0, 0, 0], ["Cs", "1b", 0.5, 0.5, 0.2835], ["Mg", "2c", 0.5, 0, 0.6463], ["Bi", "1a", 0, 0, 0.46], ["Sb", "1b", 0.5, 0.5, 0.8235]], "relaxed_in": "r²SCAN+rVV10", "starting_structure": "a calculated one from the Open Quantum Materials Database"}, "values": {"refractive_index_at_long_wavelengths": 2.81, "electronic_permittivity": 7.87, "refractive_index_at_589_nm": 3.4, "refractive_index_at_589_nm_by_polarisation": {"across c": 3.47, "along c": 3.24}, "birefringence_at_long_wavelengths": 0.128, "birefringence_at_589_nm": 0.231, "abbe_number": null, "onset_of_direct_absorption_at_1_per_μm_eV": 1.73, "onset_above_band_gap_eV": 0.5, "onset_of_direct_absorption_at_10_per_μm_eV": 2.49, "direct_absorption_at_589_nm_per_μm": 4.5, "efficiency_of_an_ideal_solar_cell_0.5_μm_thick_by_direct_absorption_percent": 20.3}, "ground_state": {"method": "r²SCAN+rVV10", "program": "dft", "energy_above_hull_meV_per_atom": 1, "magnetic_order": "none"}, "notes_on_the_results": {"notes": ["Every transition is moved up by 0.19 eV, which makes the least direct gap 1.33 eV, as in HSE06. The band gap in HSE06 is 1.23 eV, and without phonons nothing is absorbed between the two.", "The transition across r²SCAN+rVV10's least direct gap, at Γ, is weak: its Kane energy 2|p|²/m is 0.02 eV, as a mean over polarisations (0.03 across c and 0.00 along c). That is summed over the 2 transitions within about 0.03 eV of the lowest. The first transition at that point whose mean Kane energy is 1 eV or more lies 0.38 eV higher.", "Direct absorption that is under 1 per μm, but can still matter in a thick piece, begins at the least direct gap of 1.33 eV.", "Some polarisation reaches 1 per μm at 1.71 eV, and at 2.25 eV all of them do, a spread of 0.54 eV. By axis, it is first reached at 1.71 eV across c and 2.25 eV along c.", "Up to 8 eV, the mean ε₂, smoothed by 0.1 eV, has a peak of 16 at 3.5 eV.", "Light of 589 nm lies above the direct gap, so the index there is the real part of a complex one, which we haven't tested and which can change fast with the wavelength. The mean index rises by 0.6183 from 656 to 486 nm, for an Abbe number of 3.9, which doesn't count, since the crystal absorbs at or near those wavelengths.", "Sunlight (AM1.5G) offers 38.4 mA/cm² above the band gap of 1.23 eV, of which a film 500 nm thick on a mirror, with no reflection at its front, absorbs 23.8 by direct transitions. With only the radiative loss of a perfect absorber with that gap, a film's efficiency would be 20.3%.", "Spin–orbit coupling, which is left out, narrows the least direct gap by 0.46 eV, and may move the onsets by as much. The absorption at 589 nm could then be much stronger. A solar cell's efficiency could be far from this one."]}, "run_times": {"this_property": ["HSE06 single point (6 atoms, 64 k-points): 19 s on 16 vCPUs (Intel Xeon).", "r²SCAN+rVV10 single point with independent-particle optics (6 atoms, 72 k-points, 72 bands, k·p interpolation between the k-points): 49 s on 4 vCPUs (Intel Xeon).", "r²SCAN+rVV10 single point with independent-particle optics (6 atoms, 72 k-points, 1 k-point for the optics, 11 empty bands): 32 s on 4 vCPUs (Intel Xeon).", "Together these used 10 vCPU-minutes."]}}